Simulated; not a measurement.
{"formula": "Y2RhTe", "space_group": "R3m", "property": "orbital make-up of the electronic states", "method": {"name": "r²SCAN+rVV10, with Löwdin's projections of the states", "program": "our DFT code", "known_error": "In our tests on 61 crystals, our DFT code and VASP agreed within 0.05 eV on a centre and 1 point on a share nine times in ten, but another choice of orbitals often changes a share by 10 to 60% of itself, and typically moves a centre by 0.1 eV, or by 0.3 for an early metal's d and 0.7 for a metal's p."}, "notes": ["Our DFT code projects the states on free atoms' orbitals, made orthogonal by Löwdin's method, and our own script averages over energy, so counts and shares are approximate.", "A shell's centre is the mean energy of the middle 80% of its filled states, over all its element's atoms, and its marks are the means around their 10% and 90% points. Its count includes its share of the bonds, so a formally empty shell has one too.", "Energies are from the Fermi level, and states are counted down to −12 eV, or −17 for Y 4d, Te 5s and Te 5p. A shell may have gaps between its marks, so its centre is a mean and needn't be a level. Weight in a distant band can pull a mark far out, and the centre too.", "Densities of states are of both spins, and are converged to about 5%, except beside narrow peaks and in dips. Those at the Fermi level are averaged over about 0.1 eV, so beside a steep edge they take in its tail.", "The rest of the states lies in shells that aren't named, such as most elements' outer s, or in no orbital, as between the atoms. Most metals' empty p shells aren't projected on, so their neighbours' counts and shares take in part of that weight.", "The d shell of Y is wide enough to take in part of the neighbours' states, so its weight in the filled states and at the Fermi level can be too high.", "These states are calculated without spin–orbit coupling, which would split Te 5p."], "structure": {"cell": {"a": 4.109, "c": 21.525}, "sites": [["Y", "3a", 0, 0, 0], ["Y", "3a", 0, 0, 0.1952], ["Rh", "3a", 0, 0, 0.5953], ["Te", "3a", 0, 0, 0.4319]], "relaxed_in": "r²SCAN+rVV10", "starting_structure": "a calculated one from the Alexandria database"}, "values": {"filled_shells": {"Y 4d": {"electrons_per_atom": 1.9, "centre_eV": -2.48, "lower_mark_eV": -5.6, "upper_mark_eV": -0.5}, "Rh 4d": {"electrons_per_atom": 8.5, "centre_eV": -2.29, "lower_mark_eV": -3.1, "upper_mark_eV": -1.6}, "Te 5s": {"electrons_per_atom": 1.7, "centre_eV": -11.72, "lower_mark_eV": -12.1, "upper_mark_eV": -10.3}, "Te 5p": {"electrons_per_atom": 4.6, "centre_eV": -3.33, "lower_mark_eV": -4.7, "upper_mark_eV": -1.6}}, "states_at_the_fermi_level_per_eV_per_atom": 0.61, "mean_states_per_eV_per_atom_in_ranges_from_the_fermi_level": {"−1.5 to 0 eV": 0.37, "−0.3 to 0 eV": 0.5, "0 to 0.3 eV": 0.52, "0 to 1.5 eV": 0.56}, "shares_at_the_fermi_level_percent": {"Y 4d": 64, "Rh 4d": 9, "Te 5p": 5, "Te 5s": 1, "the rest": 21}, "states_at_the_fermi_level_per_eV_per_atom_of_its_element": {"Y 4d": 0.78, "Rh 4d": 0.22, "Te 5s": 0.024, "Te 5p": 0.12}}, "ground_state": {"method": "r²SCAN+rVV10", "program": "our DFT code", "energy_above_hull_meV_per_atom": 105, "magnetic_order": "none"}, "notes_on_the_results": {"notes": ["Within 1.5 eV of the Fermi level the density of states, per eV and atom and averaged over about 0.1 eV, is highest (1.53) at the lower end of that range. Within 1.5 eV of the Fermi level it is lowest (0.011) at −0.85 eV."]}, "run_times": {"this_property": ["Our DFT code, r²SCAN+rVV10 single point with density of states (4 atoms, 10×10×10 k-mesh, 19×19×19 k-mesh for the density of states): 25 s on 16 vCPUs (Intel Xeon)."]}}